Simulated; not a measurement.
{"material": "TiNi₃ on 3C-SiC(110)", "family": "contacts to silicon carbide", "design": {"semiconductor": "3C-SiC", "face": "(110)", "contact": "TiNi3"}, "name": "TiNi₃ on 3C-SiC(110)", "semiconductor": "3C-SiC", "semiconductor_face": "(110)", "contact": "TiNi3", "contact_structure": "relaxed from COD 1010452", "contact_space_group": "P6_3/mmc", "spin": "none, so any magnetic order is left out", "terminating_element": null, "segregated_element": null, "method": "Periodic cells of alternating semiconductor and contact, each with two interfaces and its own orientation of the contact, which takes the strain. The learned potential PET-MAD chose each cell's endings and arrangement. Our DFT code then relaxed all but the semiconductor's middle in r²SCAN (PAW, 480 eV). A barrier joins r²SCAN's Fermi level to the bulk's HSE06 band edges through the electrostatic potential in that middle, with spin–orbit coupling in the valence edge. It and the interface energy are means of the cell's two interfaces. The interface energy is against the bulk semiconductor and the strained contact, whose strain energy is the learned potential's, at the chemical potentials given, which are in the middle of any range that is left free, and against the pure element for any added atoms. That with no reservoir has each cell at the potentials that favour it least, of those that the two crystals allow. A relaxation has settled once its forces are under 0.12 eV/Å and the next step promises under 0.03 eV, or once they are under 0.35 eV/Å and two steps have gained under 0.03 eV.", "check_against_measurements": {"summary": "This method failed its comparison with measurements on such contacts. Against 8 published barriers of cleanly laid or reacted contacts on bare 6H-SiC, it was 0.39 eV off (root mean square), and 0.18 eV too high on average. Seven more, on oxygen-covered 3C-SiC, were 0.71 eV too low. Over all 15, the difference between two contacts was 0.51 eV off, which is worse than the 0.41 eV of predicting none, and had the right sign in only 12 of 23 pairs that differ by 0.2 eV or more. Most compounds, and interface energies, are unchecked. The calculated gaps are 0.11 to 0.14 eV under the measured ones in Hara's thesis (Kyoto University). So these values are this method's, and aren't known to be a real contact's.", "properties": {}}, "notes": ["with one cell, the barrier is that of the arrangement found, and another search could give a different one", "every interface is clean and at 0 K; the search lets the outer 3 to 4 Å of each crystal mix, which for a reactive metal can take up most or all of the contact, as that may be only 11 Å thick", "the search is short and can miss the lowest arrangement, and the barriers have no image lowering or band bending", "the k-mesh is shifted to leave out the zone's centre, so states at a band's very edge aren't sampled; a negative barrier means that the Fermi level lies in the band, and its size is rough", "VASP supplied the band edges' small steps from the k-mesh to the true extrema, and the spin–orbit shift"], "electron_barrier_eV": 0.61, "hole_barrier_eV": 1.62, "hse06_band_gap_eV": 2.22, "interface_energy_J_per_m2": 2.05, "interface_energy_with_no_reservoir_J_per_m2": 2.05, "values_are": "means over the cells", "cells_without_a_result": 0, "barrier_standard_error_eV": 0.27, "barrier_standard_error_is": "from the 0.27 eV by which such a contact's cells usually scatter", "chemical_potentials_against_the_elements_eV": {"Si": -0.36, "C": -0.36, "Ti": -0.94, "Ni": -0.31}, "cells": [{"contact_face": "(0001)", "contact_strains_percent": [6.6, -5.3], "area_angstrom2": 67.0, "formula": "C60Ni63Si60Ti21", "electron_barrier_eV": 0.61, "hole_barrier_eV": 1.62, "interface_energy_J_per_m2": 2.05, "rough_electron_barriers_at_the_semiconductors_upper_and_lower_faces_from_the_field_in_its_middle_eV": [0.69, 0.52], "k_mesh": [6, 2, 1], "largest_force_eV_per_angstrom": 0.085, "relaxation_settled": true, "thickest_mixed_layer_angstrom": 0.0, "contact_atoms": 84, "contact_atoms_over_3.6_angstrom_from_the_semiconductors": 60, "structure_from_the_learned_potential": {"lattice_angstrom": [[3.079, 4.354, 0.0], [-9.236, 8.707, 0.0], [1.169, -3.661, 33.02]], "species": ["Ti", "Ti", "Ni", "Ti", "Ni", "Ni", "Ni", "Ni", "Ni", "Ni", "Ni", "Ni", "Ni", "Ni", "Ni", "Ni", "Ni", "Ni", "Ni", "Ni", "Ti", "Ti", "Ti", "Ni", "C", "C", "C", "Si", "Si", "C", "Si", "Si", "Si", "C", "Si", "C", "Si", "C", "Si", "Si", "C", "C", "C", "Si", "Si", "C", "Si", "C", "Si", "C", "Si", "C", "Si", "C", "Si", "C", "Si", "C", "Si", "C", "Si", "C", "Si", "C", "Si", "C", "Si", "C", "Si", "C", "Si", "C", "Si", "C", "Si", "C", "Si", "C", "Si", "C", "Si", "C", "Si", "C", "Si", "C", "Si", "C", "Si", "C", "Si", "C", "Si", "C", "Si", "C", "Si", "C", "Si", "C", "Si", "C", "Si", "C", "Si", "C", "Si", "C", "Si", "C", "Si", "C", "Si", "C", "Si", "C", "Si", "C", "Si", "C", "Si", "C", "Si", "C", "Si", "C", "C", "C", "C", "C", "Si", "Si", "Si", "Si", "C", "Si", "Si", "Si", "Si", "Si", "C", "C", "C", "C", "Ni", "Ti", "Ti", "Ti", "Ni", "Ni", "Ni", "Ni", "Ni", "Ni", "Ni", "Ni", "Ni", "Ni", "Ni", "Ni", "Ni", "Ni", "Ni", "Ti", "Ni", "Ti", "Ni", "Ti", "Ni", "Ni", "Ni", "Ni", "Ni", "Ni", "Ni", "Ni", "Ni", "Ti", "Ti", "Ti", "Ni", "Ni", "Ni", "Ti", "Ti", "Ti", "Ni", "Ni", "Ni", "Ni", "Ni", "Ni", "Ni", "Ni", "Ni", "Ni", "Ni", "Ni", "Ni", "Ni", "Ni", "Ti", "Ti", "Ti"], "cartesian_positions_angstrom": [[0.262, 2.615, -12.544], [-6.929, 6.954, -12.536], [-6.409, 11.31, -12.524], [-1.79, 6.986, -12.34], [-5.448, 9.085, -12.471], [1.749, 4.734, -12.446], [-8.02, 9.054, -12.477], [-2.296, 2.642, -12.358], [-0.777, 4.796, -12.314], [-4.356, 6.976, -12.258], [-3.351, 4.796, -12.185], [-2.862, 9.114, -12.221], [-7.676, 10.485, -10.609], [-5.228, 10.499, -10.602], [-1.018, 1.744, -10.543], [-0.394, 6.222, -10.303], [-6.724, 8.398, -10.4], [0.538, 3.986, -10.318], [-5.808, 6.21, -10.278], [-3.068, 6.243, -10.19], [-6.17, 12.69, -10.23], [-1.947, 4.082, -10.163], [-4.226, 8.475, -10.129], [-1.502, 8.485, -10.027], [-6.068, 7.627, -8.578], [-3.1, 3.23, -8.509], [-3.085, 7.592, -8.494], [-4.599, 10.976, -8.49], [1.516, 2.271, -8.465], [-0.062, 3.323, -8.462], [-1.567, 6.497, -8.411], [-1.522, 2.126, -8.412], [-4.591, 6.421, -8.408], [-6.151, 12.006, -8.324], [-6.136, 8.728, -7.013], [-4.594, 9.803, -6.978], [-3.092, 8.686, -6.954], [-7.684, 9.808, -6.952], [-3.085, 4.312, -6.941], [-0.016, 4.36, -6.927], [-1.566, 5.419, -6.901], [-4.62, 5.382, -6.891], [1.528, 5.429, -6.884], [0.014, 0.03, -6.88], [-4.609, 10.888, -5.402], [-6.15, 7.633, -5.432], [-1.552, 6.528, -5.374], [-3.086, 3.254, -5.389], [-4.625, 6.527, -5.38], [-3.09, 7.614, -5.398], [-7.682, 10.889, -5.39], [-6.146, 11.976, -5.364], [-1.541, 2.182, -5.368], [0.0, 3.262, -5.39], [-6.157, 8.708, -3.848], [-4.618, 9.796, -3.848], [-3.079, 4.354, -3.848], [-1.539, 5.442, -3.848], [-3.079, 8.708, -3.848], [-4.618, 5.442, -3.848], [-9.236, 8.708, -3.848], [-7.696, 9.796, -3.848], [0.0, 4.354, -3.848], [1.539, 5.442, -3.848], [-4.618, 10.884, -2.309], [-6.157, 7.619, -2.309], [-1.539, 6.531, -2.309], [-3.079, 3.265, -2.309], [-4.618, 6.531, -2.309], [-3.079, 7.619, -2.309], [-7.696, 10.884, -2.309], [-6.157, 11.973, -2.309], [-1.539, 2.177, -2.309], [0.0, 3.265, -2.309], [-6.157, 8.708, -0.77], [-4.618, 9.796, -0.77], [-3.079, 4.354, -0.77], [-1.539, 5.442, -0.77], [-3.079, 8.708, -0.77], [-4.618, 5.442, -0.77], [-9.236, 8.708, -0.77], [-7.696, 9.796, -0.77], [0.0, 4.354, -0.77], [1.539, 5.442, -0.77], [-4.618, 10.884, 0.77], [-6.157, 7.619, 0.77], [-1.539, 6.531, 0.77], [-3.079, 3.265, 0.77], [-4.618, 6.531, 0.77], [-3.079, 7.619, 0.77], [-7.696, 10.884, 0.77], [-6.157, 11.973, 0.77], [-1.539, 2.177, 0.77], [0.0, 3.265, 0.77], [-6.157, 8.708, 2.309], [-4.618, 9.796, 2.309], [-3.079, 4.354, 2.309], [-1.539, 5.442, 2.309], [-3.079, 8.708, 2.309], [-4.618, 5.442, 2.309], [-9.236, 8.708, 2.309], [-7.696, 9.796, 2.309], [0.0, 4.354, 2.309], [1.539, 5.442, 2.309], [-4.618, 10.884, 3.848], [-6.157, 7.619, 3.848], [-1.539, 6.531, 3.848], [-3.079, 3.265, 3.848], [-4.618, 6.531, 3.848], [-3.079, 7.619, 3.848], [-7.696, 10.884, 3.848], [-6.157, 11.973, 3.848], [-1.539, 2.177, 3.848], [0.0, 3.265, 3.848], [-6.148, 8.714, 5.394], [-4.611, 9.808, 5.417], [-3.087, 4.352, 5.375], [-1.544, 5.434, 5.392], [-3.084, 8.705, 5.388], [-4.625, 5.436, 5.396], [-9.224, 8.713, 5.388], [-7.688, 9.802, 5.363], [-0.007, 4.355, 5.377], [1.536, 5.435, 5.395], [1.552, 2.207, 6.88], [-0.022, 3.241, 6.898], [-3.078, 7.568, 6.91], [-3.094, 3.241, 6.903], [-6.147, 11.988, 6.941], [-6.133, 7.623, 6.952], [-1.56, 2.161, 6.947], [-4.625, 6.512, 6.955], [-1.544, 6.502, 6.945], [-4.597, 10.906, 6.992], [-7.687, 9.827, 8.323], [-3.09, 4.353, 8.388], [-6.134, 8.796, 8.446], [-3.066, 8.622, 8.436], [-0.013, 4.275, 8.438], [0.002, 0.07, 8.464], [-4.546, 9.807, 8.518], [-4.626, 5.418, 8.484], [1.474, 5.465, 8.5], [-1.546, 5.431, 8.512], [-2.84, 6.316, 10.067], [-0.266, 6.288, 10.144], [-7.611, 10.494, 10.236], [-5.588, 6.309, 10.218], [-1.389, 8.462, 10.218], [-1.813, 4.076, 10.254], [-0.894, 1.749, 10.342], [-5.087, 10.486, 10.373], [-4.059, 8.379, 10.446], [0.664, 3.979, 10.558], [-6.129, 12.63, 10.621], [-6.568, 8.36, 10.615], [-4.206, 5.513, 12.252], [-1.609, 5.499, 12.283], [-3.205, 3.328, 12.279], [0.387, 1.128, 12.452], [-3.69, 9.852, 12.39], [0.895, 5.488, 12.42], [-6.296, 9.85, 12.475], [-2.686, 7.634, 12.349], [-5.274, 7.636, 12.471], [-0.689, 3.262, 12.479], [1.855, 3.272, 12.566], [-7.868, 7.606, 12.596], [-4.052, 6.858, 14.427], [-2.056, 2.528, 14.475], [-6.175, 11.217, 14.55], [-6.522, 6.884, 14.489], [-1.395, 6.899, 14.402], [0.603, 2.534, 14.554], [-2.418, 9.143, 14.402], [-0.411, 4.79, 14.469], [-7.6, 9.156, 14.521], [-2.951, 4.75, 14.396], [2.14, 4.752, 14.505], [-5.012, 9.096, 14.448], [-4.218, 5.462, 16.476], [0.886, 5.473, 16.568], [-6.296, 9.816, 16.525], [-2.673, 7.635, 16.466], [-0.662, 3.295, 16.572], [-7.838, 7.64, 16.526], [-3.197, 3.291, 16.516], [1.902, 3.291, 16.583], [-5.251, 7.636, 16.477], [-3.712, 9.812, 16.478], [-1.658, 5.469, 16.519], [0.369, 1.116, 16.578], [-2.918, 6.133, 18.552], [-0.902, 1.807, 18.663], [-5.0, 10.48, 18.524], [-1.275, 8.392, 18.535], [0.731, 4.091, 18.653], [-6.432, 8.412, 18.502], [-1.918, 4.049, 18.647], [-6.053, 12.765, 18.59], [-3.976, 8.378, 18.477], [-5.499, 6.166, 18.535], [-0.366, 6.194, 18.651], [-7.563, 10.557, 18.618]]}, "structure_relaxed_in_r2scan": {"lattice_angstrom": [[3.079, 4.354, 0.0], [-9.236, 8.707, 0.0], [1.184, -3.652, 33.027]], "species": ["Ti", "Ti", "Ni", "Ti", "Ni", "Ni", "Ni", "Ni", "Ni", "Ni", "Ni", "Ni", "Ni", "Ni", "Ni", "Ni", "Ni", "Ni", "Ni", "Ni", "Ti", "Ti", "Ti", "Ni", "C", "C", "C", "Si", "Si", "C", "Si", "Si", "Si", "C", "Si", "C", "Si", "C", "Si", "Si", "C", "C", "C", "Si", "Si", "C", "Si", "C", "Si", "C", "Si", "C", "Si", "C", "Si", "C", "Si", "C", "Si", "C", "Si", "C", "Si", "C", "Si", "C", "Si", "C", "Si", "C", "Si", "C", "Si", "C", "Si", "C", "Si", "C", "Si", "C", "Si", "C", "Si", "C", "Si", "C", "Si", "C", "Si", "C", "Si", "C", "Si", "C", "Si", "C", "Si", "C", "Si", "C", "Si", "C", "Si", "C", "Si", "C", "Si", "C", "Si", "C", "Si", "C", "Si", "C", "Si", "C", "Si", "C", "Si", "C", "Si", "C", "Si", "C", "Si", "C", "C", "C", "C", "C", "Si", "Si", "Si", "Si", "C", "Si", "Si", "Si", "Si", "Si", "C", "C", "C", "C", "Ni", "Ti", "Ti", "Ti", "Ni", "Ni", "Ni", "Ni", "Ni", "Ni", "Ni", "Ni", "Ni", "Ni", "Ni", "Ni", "Ni", "Ni", "Ni", "Ti", "Ni", "Ti", "Ni", "Ti", "Ni", "Ni", "Ni", "Ni", "Ni", "Ni", "Ni", "Ni", "Ni", "Ti", "Ti", "Ti", "Ni", "Ni", "Ni", "Ti", "Ti", "Ti", "Ni", "Ni", "Ni", "Ni", "Ni", "Ni", "Ni", "Ni", "Ni", "Ni", "Ni", "Ni", "Ni", "Ni", "Ni", "Ti", "Ti", "Ti"], "cartesian_positions_angstrom": [[0.263, 2.597, -12.512], [-6.916, 6.958, -12.513], [-6.402, 11.3, -12.527], [-1.77, 6.992, -12.341], [-5.434, 9.073, -12.479], [1.732, 4.71, -12.441], [-8.035, 9.044, -12.47], [-2.3, 2.625, -12.38], [-0.788, 4.788, -12.338], [-4.338, 6.959, -12.284], [-3.338, 4.788, -12.221], [-2.848, 9.101, -12.237], [-7.684, 10.487, -10.608], [-5.22, 10.487, -10.6], [-1.049, 1.723, -10.545], [-0.425, 6.212, -10.329], [-6.716, 8.417, -10.383], [0.501, 3.983, -10.287], [-5.795, 6.232, -10.306], [-3.052, 6.271, -10.201], [-6.176, 12.679, -10.209], [-1.981, 4.061, -10.215], [-4.208, 8.464, -10.188], [-1.482, 8.477, -10.045], [-6.095, 7.614, -8.578], [-3.1, 3.247, -8.508], [-3.095, 7.582, -8.493], [-4.615, 10.958, -8.494], [1.52, 2.267, -8.463], [-0.032, 3.315, -8.421], [-1.554, 6.502, -8.409], [-1.498, 2.139, -8.423], [-4.6, 6.429, -8.41], [-6.15, 12.007, -8.307], [-6.14, 8.717, -7.007], [-4.6, 9.788, -6.97], [-3.094, 8.681, -6.954], [-7.678, 9.804, -6.947], [-3.085, 4.322, -6.942], [-0.003, 4.374, -6.919], [-1.56, 5.423, -6.898], [-4.623, 5.386, -6.895], [1.53, 5.447, -6.885], [0.013, 0.04, -6.88], [-4.614, 10.887, -5.405], [-6.153, 7.626, -5.426], [-1.55, 6.532, -5.375], [-3.085, 3.259, -5.388], [-4.626, 6.528, -5.383], [-3.088, 7.613, -5.394], [-7.679, 10.891, -5.395], [-6.147, 11.981, -5.363], [-1.539, 2.189, -5.372], [0.003, 3.266, -5.384], [-6.157, 8.708, -3.848], [-4.618, 9.796, -3.848], [-3.079, 4.354, -3.848], [-1.539, 5.442, -3.848], [-3.079, 8.708, -3.848], [-4.618, 5.442, -3.848], [-9.236, 8.708, -3.848], [-7.696, 9.796, -3.848], [0.0, 4.354, -3.848], [1.539, 5.442, -3.848], [-4.618, 10.884, -2.309], [-6.157, 7.619, -2.309], [-1.539, 6.531, -2.309], [-3.079, 3.265, -2.309], [-4.618, 6.531, -2.309], [-3.079, 7.619, -2.309], [-7.696, 10.884, -2.309], [-6.157, 11.973, -2.309], [-1.539, 2.177, -2.309], [0.0, 3.265, -2.309], [-6.157, 8.708, -0.77], [-4.618, 9.796, -0.77], [-3.079, 4.354, -0.77], [-1.539, 5.442, -0.77], [-3.079, 8.708, -0.77], [-4.618, 5.442, -0.77], [-9.236, 8.708, -0.77], [-7.696, 9.796, -0.77], [0.0, 4.354, -0.77], [1.539, 5.442, -0.77], [-4.618, 10.884, 0.77], [-6.157, 7.619, 0.77], [-1.539, 6.531, 0.77], [-3.079, 3.265, 0.77], [-4.618, 6.531, 0.77], [-3.079, 7.619, 0.77], [-7.696, 10.884, 0.77], [-6.157, 11.973, 0.77], [-1.539, 2.177, 0.77], [0.0, 3.265, 0.77], [-6.157, 8.708, 2.309], [-4.618, 9.796, 2.309], [-3.079, 4.354, 2.309], [-1.539, 5.442, 2.309], [-3.079, 8.708, 2.309], [-4.618, 5.442, 2.309], [-9.236, 8.708, 2.309], [-7.696, 9.796, 2.309], [0.0, 4.354, 2.309], [1.539, 5.442, 2.309], [-4.618, 10.884, 3.848], [-6.157, 7.619, 3.848], [-1.539, 6.531, 3.848], [-3.079, 3.265, 3.848], [-4.618, 6.531, 3.848], [-3.079, 7.619, 3.848], [-7.696, 10.884, 3.848], [-6.157, 11.973, 3.848], [-1.539, 2.177, 3.848], [0.0, 3.265, 3.848], [-6.152, 8.716, 5.396], [-4.616, 9.806, 5.406], [-3.09, 4.355, 5.375], [-1.548, 5.438, 5.39], [-3.089, 8.705, 5.392], [-4.627, 5.436, 5.394], [-9.227, 8.72, 5.391], [-7.691, 9.806, 5.361], [-0.01, 4.361, 5.38], [1.533, 5.441, 5.39], [1.547, 2.214, 6.881], [-0.023, 3.253, 6.899], [-3.088, 7.568, 6.914], [-3.096, 3.244, 6.9], [-6.155, 11.992, 6.935], [-6.145, 7.612, 6.941], [-1.555, 2.175, 6.94], [-4.634, 6.509, 6.954], [-1.552, 6.51, 6.945], [-4.613, 10.911, 6.974], [-7.697, 9.825, 8.307], [-3.089, 4.357, 8.385], [-6.147, 8.787, 8.442], [-3.102, 8.64, 8.437], [-0.002, 4.293, 8.438], [-0.01, 0.082, 8.46], [-4.581, 9.801, 8.466], [-4.644, 5.402, 8.479], [1.481, 5.46, 8.465], [-1.55, 5.435, 8.507], [-2.802, 6.297, 10.11], [-0.267, 6.264, 10.186], [-7.591, 10.481, 10.215], [-5.523, 6.314, 10.256], [-1.362, 8.456, 10.23], [-1.835, 4.051, 10.273], [-0.906, 1.736, 10.331], [-5.056, 10.468, 10.344], [-4.015, 8.355, 10.484], [0.643, 3.939, 10.553], [-6.141, 12.624, 10.618], [-6.518, 8.35, 10.614], [-4.186, 5.511, 12.284], [-1.612, 5.488, 12.304], [-3.206, 3.324, 12.309], [0.404, 1.134, 12.448], [-3.674, 9.85, 12.401], [0.899, 5.473, 12.425], [-6.275, 9.85, 12.471], [-2.675, 7.627, 12.365], [-5.257, 7.642, 12.499], [-0.695, 3.245, 12.47], [1.852, 3.252, 12.559], [-7.865, 7.602, 12.553], [-4.023, 6.873, 14.444], [-2.032, 2.527, 14.479], [-6.14, 11.229, 14.549], [-6.516, 6.9, 14.495], [-1.38, 6.905, 14.416], [0.616, 2.538, 14.553], [-2.397, 9.151, 14.417], [-0.388, 4.783, 14.473], [-7.576, 9.149, 14.509], [-2.923, 4.762, 14.409], [2.173, 4.758, 14.485], [-4.981, 9.113, 14.45], [-4.211, 5.467, 16.492], [0.893, 5.471, 16.567], [-6.293, 9.818, 16.528], [-2.667, 7.644, 16.472], [-0.651, 3.292, 16.562], [-7.827, 7.641, 16.527], [-3.187, 3.295, 16.522], [1.914, 3.294, 16.581], [-5.249, 7.641, 16.486], [-3.71, 9.819, 16.488], [-1.65, 5.47, 16.527], [0.372, 1.112, 16.578], [-2.926, 6.134, 18.564], [-0.907, 1.803, 18.663], [-5.01, 10.48, 18.543], [-1.285, 8.387, 18.541], [0.728, 4.081, 18.648], [-6.448, 8.4, 18.51], [-1.918, 4.04, 18.644], [-6.049, 12.752, 18.594], [-3.97, 8.369, 18.488], [-5.52, 6.156, 18.547], [-0.385, 6.184, 18.63], [-7.569, 10.542, 18.606]]}}], "run_times": ["structure search with the learned potential PET-MAD (204 atoms): 880 s on 16 vCPUs (Intel Xeon).", "r²SCAN relaxation in our DFT code (204 atoms): 401 s on 16 vCPUs (Intel Xeon).", "r²SCAN single point in our DFT code (204 atoms): 1,535 s on 16 vCPUs (AMD EPYC)."]}